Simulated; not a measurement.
{"formula": "CaRhGaGe2", "space_group": "I-4m2", "property": "relaxed structure and formation energy", "method": {"name": "r²SCAN", "program": "dft", "known_error": "On alloys and other crystals with few anions or none in our tests, it missed measured formation enthalpies by 0.05 eV per atom and volumes by 1.5% on average. Its competing phases and elements may have used any of our builds. Put on one zero, their energies agreed within 0.13 meV per atom in nine of ten, but about one magnetic run in fifty ended in another state."}, "notes": ["A learned potential took the relaxation's first steps, and DFT finished it. No distortion of lower symmetry was looked for, except any that an order of spins or orbitals brings, so the crystal may be unstable against one.", "The hull is built from a list of measured and predicted phases of these elements, in the same method. Most of those were relaxed by a learned potential and then loosely by DFT, which in a few left the potential's cell as it was.", "In our tests the cohesive energies of 22 transition metals missed by 0.4 eV per atom on average, and a compound carries its elements' errors in proportion.", "The states at the Fermi level are averaged over about 0.1 eV.", "The formation energy is relative to fcc Ca, fcc Rh, α-Ga and diamond Ge.", "Our list of phases has no other structure of this formula, so none was compared."], "structure": {"cell": {"a": 4.094, "c": 10.882}, "sites": [["Ca", "2a", 0, 0, 0], ["Rh", "2c", 0, 0.5, 0.25], ["Ga", "2d", 0, 0.5, 0.75], ["Ge", "4e", 0, 0, 0.3844]], "relaxed_in": "r²SCAN", "before_relaxation": {"source": "a calculated one from the Alexandria database", "space_group": "I-4m2", "cell": {"a": 4.14, "c": 10.98}, "sites": [["Ca", "2a", 0, 0, 0], ["Rh", "2c", 0, 0.5, 0.25], ["Ga", "2d", 0, 0.5, 0.75], ["Ge", "4e", 0, 0, 0.3843]]}}, "values": {"formation_energy_eV_per_atom": -0.543, "energy_above_hull_meV_per_atom": 101, "cohesive_energy_eV_per_atom": 4.17, "band_gap_eV": 0.0, "states_at_fermi_level_per_eV_per_atom": 0.31, "unenhanced_sommerfeld_coefficient_mJ_per_K2_per_mol_of_atoms": 0.74, "density_g_per_cm3": 6.52, "volume_Å3_per_atom": 18.24, "magnetic_order": "none", "dimensions_of_bonding": 3, "is_polar": false, "nearest_neighbours_Å": {"Ga–Ge": 2.52, "Rh–Ge": 2.52, "Ca–Ge": 3.16}, "neighbours": {"Ca": "8 Ge at 3.16 Å, 4 Rh at 3.40 Å and 4 Ga at 3.40 Å", "Rh": "4 Ge at 2.52 Å, 4 Ga at 2.90 Å and 4 Ca at 3.40 Å", "Ga": "4 Ge at 2.52 Å, 4 Rh at 2.90 Å and 4 Ca at 3.40 Å", "Ge": "2 Rh at 2.52 Å, 2 Ga at 2.52 Å, 1 Ge at 2.52 Å and 4 Ca at 3.16 Å"}, "lowest_mixture_of_other_formulas": [{"formula": "CaGe2", "space_group": "R-3m", "share_of_atoms": 0.48, "formation_energy_eV_per_atom": -0.56, "structure_is_from": "the Materials Project"}, {"formula": "Rh3Ga5", "space_group": "P-1", "share_of_atoms": 0.32, "formation_energy_eV_per_atom": -0.633, "structure_is_from": "the Materials Project"}, {"formula": "CaRh2Ge2", "space_group": "I4/mmm", "share_of_atoms": 0.2, "formation_energy_eV_per_atom": -0.867, "structure_is_from": "the Materials Project"}], "energy_above_that_mixture_meV_per_atom": 101}, "notes_on_the_results": {"notes": ["No lower state came from starting with parallel or opposed spins."]}, "run_times": {"relaxation_and_ground_state": ["The learned potential PET-MAD, first guess at the structure, which DFT may not use (5 atoms): 8 s on 4 vCPUs (AMD EPYC).", "r²SCAN single point, 9 runs: from 5 s (5 atoms, 100 k-points, spin-polarised) to 18 s (10 atoms, 200 k-points, spin-polarised, light settings) on 4 vCPUs, summing to 89 s.", "r²SCAN single point (10 atoms, 288 k-points, spin-polarised, light settings): 13 s on 16 vCPUs (AMD EPYC).", "r²SCAN relaxation (5 atoms, 400 k-points, 5 steps): 14 s on 4 vCPUs (Intel Xeon).", "r²SCAN single point with band energies (5 atoms, 512 k-points, bands at 210 k-points): 15 s on 4 vCPUs (Intel Xeon).", "Together these used 12 vCPU-minutes."]}}